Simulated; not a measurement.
{"formula": "LaSbO4", "space_group": "P2_1/c", "property": "point defect", "of": {"defect": "O vacancy", "site": ["O", "4e", 0.0877, 0.1244, 0.333]}, "method": {"name": "DD-RSH-CAM supercell at one k-point, with the atoms held where r²SCAN left them after a search in PBEsol, and corrected for its size", "program": "Our DFT code for the hybrid's energies, with VASP 6.6.1 for the search and the defect's orbitals, our DFT code for the band gap and the permittivities, and pydefect 0.10.1 for the correction", "known_error": "Seven anion vacancies' levels were 0.2 eV from measured ones on average. Those checks against measurement, and any on this hybrid's levels in the notes, took its energies from VASP, and weren't repeated with our DFT code's, which are used here."}, "notes": ["In our tests on nine oxides of Zn, Cd or main-group metals, DD-RSH-CAM's gap was always wider than the measured one, by 0.7 eV on average. So this gap may be too wide, and levels may lie nearer one edge or both than is given.", "The remaining notes are on the crystal's structure and ground state.", "The gap in r²SCAN is typically 20 to 30% too narrow, by our tests."], "caution": "Some of these results are doubtful; see the notes after them.", "structure": {"cell": {"a": 5.421, "b": 5.095, "c": 13.672, "beta": 109.52}, "sites": [["La", "4e", 0.1553, 0.1994, 0.1638], ["Sb", "4e", 0.4189, 0.2485, 0.4306], ["O", "4e", 0.0877, 0.1244, 0.333], ["O", "4e", 0.2563, 0.5638, 0.4722], ["O", "4e", 0.3632, 0.0714, 0.5552], ["O", "4e", 0.4948, 0.1045, 0.8136]], "relaxed_in": "r²SCAN", "starting_structure": "a calculated one from the Materials Project"}, "values": {"host_band_gap_eV": 6.55, "stable_charges": [2, 0], "further_charges_may_be_stable": true, "transition_levels": [{"charges": "+2/0", "above_valence_band_eV": 3.78, "below_conduction_band_eV": 2.77}]}, "ground_state": {"method": "r²SCAN", "program": "our DFT code", "energy_above_hull_meV_per_atom": 0, "magnetic_order": "none"}, "notes_on_the_results": {"notes": ["Charges from +2 to 0 were calculated, in a supercell of 96 atoms whose images lie 10.8 Å apart. There, at one mean-value k-point, away from Γ, VASP relaxed seven defect structures with PBEsol, and then, with r²SCAN, the best at each charge that the defect held. A relaxation stops, often at its first step in the second functional, once it is predicted to gain under 4 meV more in the first or 8 meV in the second, and that gain is counted. One that runs out of steps may have up to 50 meV left. The size correction (after Kumagai and Oba) uses a static permittivity of 12.4 to 18.3 by axis. Of three sites it is on the one that is lowest at a charge of +2, by 0.54 and 0.54 eV in PBEsol. Its other charges were started only there, and on another site its levels may differ. Of the four sites that O has, only three were calculated.", "VASP then ran DD-RSH-CAM on three of the defect's structures and on the perfect cell, with the atoms held. Those are the states that were stable in r²SCAN or might become so, and the hybrid hasn't tested any other charge. The valence-band top is the perfect cell's highest level, moved by r²SCAN's step from its k-point to the true top, and the gap of 6.6 eV is DD-RSH-CAM's by our DFT code. These values leave out spin–orbit coupling, which hardly changes the ground state's gap. DD-RSH-CAM's share of exact exchange falls from 100% at short range to 27% at long range, which is the inverse of the crystal's electronic permittivity, and is half way between at 0.3 Å. Our DFT code then ran each of VASP's DD-RSH-CAM supercells again, with its own PAW files, starting from VASP's spins, and sought no other spin. The hybrid's energies and forces, the potentials for its size corrections and the perfect cell's levels are all our DFT code's. VASP's runs give only the shapes and heights of the defect's orbitals, which decide whether a state counts, and the atoms' shares of the spin.", "As the Fermi level rises through the gap, the defect's charge goes from +2 to 0. (+2/0) lies 3.78 eV above the valence-band top and 2.77 eV below the conduction-band bottom. It takes more than one electron at once (negative U), and there the charge +1 lies 0.15 eV higher. No negative state was found to be stable in the gap.", "Counting from the valence-band top, the study from r²SCAN's energies, in HSE06's gap of 5.0 eV, has (+2/0) at 2.43 eV. That puts (+2/0) 2.53 eV below HSE06's conduction-band bottom.", "At a charge of +2, its nearest Sb (at first 1.95 Å away) moves about 0.3 Å outwards. At a charge of 0, its nearest Sb (at first 1.95 Å away) moves about 0.25 Å inwards.", "At a charge of 0, DD-RSH-CAM leaves a force of 1.2 eV/Å, net of any in the perfect cell, on an atom, so that state might gain up to some tenths of an eV by relaxing.", "No run was made at a negative charge, since the search stops where PBEsol shows no level of the defect's own for more electrons, so such a state isn't ruled out.", "The remaining notes are on the crystal's structure and ground state.", "Only estimates put some other structures of this formula higher, so one may still be lower. They rest partly on a stored DFT result in ABINIT's r²SCAN, shifted by a fit to the scale of our DFT code's r²SCAN, and partly on a structure that a learned potential relaxed, and DFT didn't."]}, "run_times": {"this_property": ["Our DFT code, r²SCAN DFPT permittivity and Born charges with their ground state (24 atoms, 32 k-points, further k-points of its own for the field's response): 30 s on 16 vCPUs (AMD EPYC).", "Our DFT code, RPA@r²SCAN dielectric matrix at one q-point with its ground state (24 atoms, 4 k-points, 1,485 empty bands, 150 eV screening cutoff): 75 s on 16 vCPUs (AMD EPYC).", "Our DFT code, DD-RSH-CAM single point (24 atoms, 18 k-points): 2.1 min on 16 vCPUs (AMD EPYC).", "Our DFT code, r²SCAN single point (24 atoms, 32 k-points): 17 s on 4 vCPUs (AMD EPYC).", "Our DFT code, HSE06 single point (24 atoms, 18 k-points): 1.7 min on 16 vCPUs (AMD EPYC).", "Our DFT code, r²SCAN single point with band energies (24 atoms, 60 k-points, bands at 4 k-points): 11 s on 16 vCPUs (AMD EPYC).", "Our DFT code, r²SCAN DFPT Γ-point phonons, permittivity and Born charges with their ground state (24 atoms, 32 k-points, further k-points of its own for the field's response): 80 s on 16 vCPUs (AMD EPYC).", "pydefect, finite-size charge corrections, 12 runs: 2 to 3 s each on 4 vCPUs (AMD EPYC), summing to 28 s.", "Our DFT code, DD-RSH-CAM single point of a supercell, 4 runs (1 k-point): from 7.3 min (95 atoms) to 12 min (95 atoms, spin-polarised) on 4 vCPUs (Intel Xeon), summing to 35 min.", "Its runs, timed or not, include those on the perfect crystal, and the semilocal search for the defect's structures."]}}